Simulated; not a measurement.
{"material": "amorphous SiO₂/largely crystalline HfO₂ with an oxide layer of 75% Ti and 25% Yb", "family": "dipole layers between amorphous silica and largely crystalline hafnia", "design": {"dopant": "Ti", "codopant": "Yb", "share": 25}, "added_cations_1e14_per_cm2": {"Ti": 5.44, "Yb": 1.81}, "method": "Learned potentials made this structure. NEP89 quenched the two films, and PET-MAD relaxed them, and then, with every mass set to 25 u, melted the middle of the stack at 5000 K, held it at 3200 K for 4.5 ps, cooled it to 1400 K in 9 ps and then to 100 K, and relaxed it. r²SCAN in VASP at 420 eV (PAW, Γ point, dipole correction) then relaxed it for up to 12 steps, towards 0.12 eV/Å. Atoms tagged 0 stayed where the potentials put them, and those tagged 2 moved as one body. A threshold shift is the vacuum step of a blank, which is the same stack with a layer of HfO₂, less this stack's. The learned potential is poor for open 4f shells, so it melted Lu in place of Yb, and only the DFT relaxation tells the two apart. There Yb is trivalent, with its 4f electrons held in the core, so their levels are left out of the gap. Our DFT code has no PAW file of Eu, Gd or Yb with 4f in the core, so VASP calculated these cells. The undoped ones are our DFT code's.", "check_against_measurements": "This method missed its check: for six elements, differences between mean shifts were 0.32 V off, where 0.25 was allowed and predicting no change gives 0.44. That supports a large change's direction, and not its size. The other quantities are unchecked. Measured with Ti alone, in other stacks: about +0.25 V for 1 nm of its oxide (Maeng et al., Applied Physics Letters 96, 082905, 2010). No measured shift was compared for Yb.", "limits": "There is no silicon channel, gate metal or fixed charge, and the layer was put at the interface by hand. The potentials have no explicit long-range electrostatics. PET-MAD's energies favour large dipoles more than r²SCAN's do, so it probably exaggerates differences between layers. The slab's free faces can set its gap. The melt's height is fixed by an assumed volume for each oxide, which the added thickness mostly repeats.", "note": "This is one small glass. Its step scatters from glass to glass by 0.6 to 1.2 V, depending on the layer, so only the mean of many is a prediction. A state's shares are of its weight inside VASP's PAW spheres, and another division would give other shares.", "zero_of_the_shifts": "The blank only adds HfO₂ to HfO₂, which should shift nothing, yet its vacuum step lies 0.26 ± 0.05 V from that of the stack with no layer, for an unknown cause. So the zero of these shifts is unsure by about that much, and those from the blank were mostly more negative than the measured ones. This layer's mean shift is negative from the blank and positive from the stack with no layer, so the calculation doesn't show which way it moves a threshold.", "threshold_shift_of_all_cells_V": {"mean": -0.087, "standard_error": 0.07, "cells": 126, "mean_from_the_stack_with_no_layer": 0.182}, "r2SCAN": {"vacuum_step_hafnia_less_silica_eV": -1.976, "slab_gap_eV": 3.308, "highest_filled_state_shares": {"Si": 0.01, "O": 0.98, "Hf": 0.0, "Ti": 0.0, "Yb": 0.01}, "lowest_empty_state_shares": {"Si": 0.0, "O": 0.07, "Hf": 0.02, "Ti": 0.9, "Yb": 0.01}, "threshold_shift_V": 0.124, "largest_force_left_eV_per_angstrom": 0.198, "dopants": {"Ti": {"effective_coordination_number": 4.58, "oxygen_bond_angstrom": 1.892, "share_of_its_oxygens_on_Si": 0.42, "share_of_its_oxygens_on_Hf": 0.46}, "Yb": {"effective_coordination_number": 4.87, "oxygen_bond_angstrom": 2.182, "share_of_its_oxygens_on_Si": 0.56, "share_of_its_oxygens_on_Hf": 0.33}}, "Si_O_Si_bridges": 41, "oxygens_on_one_Si": 14, "O_O_bonds": 0}, "structure_from_the_learned_potentials": {"cell_angstrom": [10.5, 10.5, 29.0], "elements": "Si Si Si O O O O O Si O O O O O O O O O Si O Si O O O Si O O O O O Si O Si O O Si Si O Si Si Si O O O Si O O O Si O O Si O Si Si O O O O O O O O Si O O O Si Si O Si Si Hf O O Hf Hf O Hf O O O O O O Hf O Hf O Hf Hf O O Hf Hf O O O O Hf O O Hf O O O O Hf Hf Hf O Hf O O O O O Hf O O O O O Hf O Hf Hf O Hf O O O Hf O Hf O O O O O Hf O O O O O O O O O O O Ti O Yb Ti O O Ti Ti Yb O Ti O O O Ti", "tags": "10100011001001011011010010101011010110001111011001101101000110010101100012212221222112122222121212221112112111221111212111212122111122222121112111111111111111111111111", "positions_angstrom": [[5.088, 9.449, 10.759], [5.356, 6.507, 5.942], [5.512, 1.604, 9.276], [4.18, 5.397, 5.781], [1.628, 4.806, 5.709], [1.114, 8.47, 7.876], [8.814, 3.589, 12.108], [3.976, 4.423, 14.795], [8.049, 5.33, 6.154], [6.78, 2.412, 8.607], [5.073, 9.338, 14.914], [6.089, 2.103, 6.09], [2.906, 4.525, 8.005], [3.077, 2.835, 12.261], [0.042, 10.028, 6.077], [6.646, 4.94, 14.265], [1.288, 5.08, 15.053], [6.75, 5.894, 5.349], [2.869, 5.613, 9.293], [5.678, 9.46, 12.265], [1.043, 8.726, 6.284], [5.461, 8.115, 9.873], [2.514, 9.02, 5.725], [9.442, 9.755, 8.41], [0.967, 1.895, 9.43], [4.476, 9.098, 7.628], [3.47, 9.451, 10.804], [7.927, 3.803, 6.662], [1.697, 0.634, 10.046], [8.487, 1.21, 6.859], [9.812, 3.891, 10.86], [2.143, 2.979, 9.703], [0.017, 8.71, 9.034], [0.658, 4.368, 11.653], [3.513, 2.834, 6.068], [3.404, 3.236, 10.749], [9.292, 3.185, 13.605], [0.571, 7.324, 5.623], [4.574, 1.642, 6.441], [4.758, 7.742, 8.462], [7.019, 6.396, 14.778], [0.25, 2.458, 13.901], [5.82, 0.183, 9.986], [6.222, 6.598, 16.25], [0.358, 5.767, 6.062], [10.138, 2.474, 10.163], [0.776, 8.917, 10.464], [5.62, 6.753, 7.525], [9.351, 6.058, 8.588], [1.69, 6.203, 10.331], [9.185, 4.918, 9.761], [4.083, 9.208, 6.047], [3.755, 4.813, 10.406], [1.333, 5.829, 11.886], [9.804, 0.37, 7.281], [9.589, 7.429, 9.351], [4.896, 7.964, 5.323], [0.142, 5.61, 7.683], [4.504, 1.344, 8.046], [7.472, 10.041, 14.209], [0.582, 7.699, 15.318], [0.369, 1.413, 7.986], [4.37, 0.25, 5.624], [2.789, 5.552, 14.572], [9.456, 5.36, 5.327], [0.136, 6.621, 12.705], [3.315, 7.041, 8.628], [1.92, 9.926, 11.074], [6.204, 9.115, 13.756], [8.207, 6.273, 7.474], [3.06, 4.377, 6.382], [7.349, 2.369, 7.071], [6.54, 7.386, 18.198], [9.798, 5.188, 23.621], [6.302, 7.995, 23.676], [7.988, 10.081, 19.524], [1.052, 9.146, 23.245], [9.8, 10.438, 23.622], [8.049, 3.896, 23.25], [1.031, 1.111, 18.125], [1.05, 7.676, 21.855], [1.048, 5.152, 21.663], [2.799, 5.189, 23.617], [8.214, 6.181, 18.128], [8.138, 8.676, 17.945], [2.8, 1.313, 22.147], [8.146, 0.912, 18.073], [8.052, 9.145, 23.25], [6.297, 2.746, 23.677], [6.299, 1.309, 22.152], [1.049, 3.896, 23.245], [8.047, 2.425, 21.863], [2.07, 2.458, 15.942], [2.801, 6.563, 22.147], [7.977, 4.795, 19.581], [4.558, 10.402, 21.664], [6.143, 8.999, 19.452], [2.801, 7.999, 23.672], [4.555, 5.153, 21.665], [4.55, 3.896, 23.247], [2.782, 6.318, 19.964], [3.686, 4.266, 17.668], [1.059, 10.222, 19.576], [8.051, 7.676, 21.861], [6.239, 1.018, 19.837], [8.085, 3.428, 18.101], [8.049, 5.149, 21.667], [2.8, 7.618, 18.223], [9.816, 7.528, 18.431], [2.617, 2.456, 18.088], [4.552, 7.677, 21.859], [9.798, 1.31, 22.15], [9.502, 4.451, 14.607], [2.67, 3.698, 19.773], [9.773, 10.211, 15.667], [6.369, 6.268, 19.96], [8.049, 10.4, 21.667], [6.452, 2.234, 17.998], [6.299, 5.186, 23.624], [9.797, 0.998, 20.043], [2.754, 8.972, 19.713], [1.056, 6.427, 18.098], [1.048, 10.402, 21.663], [9.758, 2.282, 18.393], [9.803, 7.998, 23.673], [4.465, 10.288, 19.384], [4.554, 9.146, 23.248], [1.048, 2.425, 21.856], [1.007, 4.943, 19.542], [4.395, 1.305, 17.787], [6.034, 3.763, 19.449], [9.835, 6.304, 20.047], [6.301, 6.56, 22.151], [4.55, 2.427, 21.857], [9.799, 6.561, 22.148], [6.3, 10.436, 23.626], [2.801, 10.439, 23.615], [0.81, 3.691, 17.794], [2.798, 2.749, 23.671], [8.582, 6.809, 15.007], [4.396, 4.945, 19.556], [2.828, 1.04, 19.926], [9.8, 2.748, 23.674], [9.851, 9.0, 19.787], [9.819, 3.776, 19.861], [0.992, 8.91, 17.753], [4.802, 2.493, 10.392], [4.304, 1.419, 14.744], [4.585, 6.509, 18.132], [6.639, 1.291, 16.103], [5.85, 3.728, 16.59], [2.581, 5.905, 12.976], [0.795, 9.373, 15.908], [9.656, 2.242, 16.302], [5.889, 2.983, 14.621], [0.526, 3.335, 15.748], [1.761, 10.37, 12.592], [3.334, 6.558, 15.754], [4.164, 0.018, 15.892], [10.228, 6.286, 14.451], [2.301, 1.553, 13.715], [4.092, 9.224, 17.589], [8.23, 0.786, 15.344], [8.048, 2.231, 14.114], [2.383, 10.231, 15.469], [6.494, 7.535, 13.751], [4.705, 5.22, 16.403]]}, "structure_after_r2SCAN": {"cell_angstrom": [10.5, 10.5, 29.0], "elements": "Si Si Si O O O O O Si O O O O O O O O O Si O Si O O O Si O O O O O Si O Si O O Si Si O Si Si Si O O O Si O O O Si O O Si O Si Si O O O O O O O O Si O O O Si Si O Si Si Hf O O Hf Hf O Hf O O O O O O Hf O Hf O Hf Hf O O Hf Hf O O O O Hf O O Hf O O O O Hf Hf Hf O Hf O O O O O Hf O O O O O Hf O Hf Hf O Hf O O O Hf O Hf O O O O O Hf O O O O O O O O O O O Ti O Yb Ti O O Ti Ti Yb O Ti O O O Ti", "tags": "10100011001001011011010010101011010110001111011001101101000110010101100012212221222112122222121212221112112111221111212111212122111122222121112111111111111111111111111", "positions_angstrom": [[5.04, 9.51, 10.682], [5.356, 6.507, 5.942], [5.495, 1.654, 9.267], [4.18, 5.397, 5.781], [1.628, 4.806, 5.709], [1.114, 8.47, 7.876], [8.42, 3.449, 11.829], [3.346, 4.598, 14.466], [8.049, 5.33, 6.154], [6.78, 2.412, 8.607], [4.682, 9.165, 14.648], [6.089, 2.103, 6.09], [2.906, 4.525, 8.005], [3.018, 2.844, 12.214], [0.042, 10.028, 6.077], [6.162, 4.726, 13.836], [0.699, 5.032, 14.734], [6.75, 5.894, 5.349], [2.778, 5.63, 9.249], [5.591, 9.578, 12.184], [1.043, 8.726, 6.284], [5.436, 8.148, 9.87], [2.514, 9.02, 5.725], [9.442, 9.755, 8.41], [0.883, 1.902, 9.44], [4.476, 9.098, 7.628], [3.422, 9.555, 10.705], [7.927, 3.803, 6.662], [1.486, 0.696, 10.265], [8.487, 1.21, 6.859], [9.57, 3.823, 10.754], [2.078, 2.965, 9.674], [0.017, 8.71, 9.034], [0.398, 4.312, 11.579], [3.513, 2.834, 6.068], [3.331, 3.28, 10.705], [8.763, 2.961, 13.326], [0.571, 7.324, 5.623], [4.574, 1.642, 6.441], [4.758, 7.742, 8.462], [6.47, 6.17, 14.428], [-0.258, 2.273, 13.565], [5.813, 0.239, 9.96], [5.579, 6.382, 15.828], [0.358, 5.767, 6.062], [9.996, 2.449, 10.06], [0.798, 8.844, 10.445], [5.62, 6.753, 7.525], [9.351, 6.058, 8.588], [1.448, 6.116, 10.133], [9.042, 4.905, 9.683], [4.083, 9.208, 6.047], [3.611, 4.875, 10.436], [0.893, 5.871, 11.651], [9.804, 0.37, 7.281], [9.576, 7.433, 9.342], [4.896, 7.964, 5.323], [0.142, 5.61, 7.683], [4.504, 1.344, 8.046], [7.188, 9.71, 14.256], [0.039, 7.62, 14.763], [0.369, 1.413, 7.986], [4.37, 0.25, 5.624], [2.147, 5.721, 14.377], [9.456, 5.36, 5.327], [-0.497, 6.521, 12.287], [3.315, 7.041, 8.628], [1.872, 9.878, 11.091], [5.909, 8.942, 13.614], [8.207, 6.273, 7.474], [3.06, 4.377, 6.382], [7.349, 2.369, 7.071], [5.76, 7.358, 17.811], [9.146, 5.003, 23.118], [5.649, 7.81, 23.173], [7.416, 9.919, 19.04], [0.4, 8.961, 22.742], [9.148, 10.253, 23.119], [7.397, 3.71, 22.747], [0.392, 0.95, 17.713], [0.398, 7.491, 21.352], [0.396, 4.967, 21.16], [2.147, 5.003, 23.113], [7.495, 6.067, 17.675], [7.438, 8.534, 17.496], [2.148, 1.128, 21.643], [7.588, 0.718, 17.473], [7.4, 8.96, 22.746], [5.645, 2.56, 23.174], [5.647, 1.124, 21.649], [0.397, 3.711, 22.742], [7.395, 2.24, 21.36], [1.535, 2.34, 15.558], [2.149, 6.377, 21.644], [7.312, 4.684, 19.085], [3.906, 10.216, 21.161], [5.63, 8.844, 19.242], [2.149, 7.813, 23.169], [3.903, 4.968, 21.162], [3.898, 3.711, 22.744], [2.123, 6.127, 19.456], [3.09, 3.959, 17.251], [0.47, 9.999, 19.071], [7.398, 7.49, 21.358], [5.682, 0.861, 19.336], [7.447, 3.237, 17.686], [7.397, 4.964, 21.163], [2.197, 7.338, 17.678], [9.122, 7.344, 17.91], [2.012, 2.22, 17.68], [3.9, 7.492, 21.355], [9.146, 1.125, 21.646], [8.984, 4.252, 14.301], [1.994, 3.496, 19.34], [9.419, 10.185, 15.412], [5.707, 6.119, 19.519], [7.397, 10.215, 21.164], [5.837, 2.057, 17.563], [5.647, 5.001, 23.121], [9.098, 0.82, 19.56], [2.168, 8.812, 19.126], [0.371, 6.232, 17.609], [0.396, 10.216, 21.16], [9.148, 2.141, 17.975], [9.151, 7.813, 23.17], [3.908, 10.028, 18.974], [3.901, 8.961, 22.744], [0.396, 2.24, 21.352], [0.354, 4.784, 19.065], [3.8, 1.039, 17.39], [5.389, 3.603, 18.959], [9.17, 6.148, 19.543], [5.649, 6.375, 21.647], [3.898, 2.242, 21.354], [9.147, 6.376, 21.645], [5.648, 10.251, 23.122], [2.149, 10.254, 23.112], [0.215, 3.511, 17.374], [2.146, 2.563, 23.168], [8.02, 6.578, 14.781], [3.719, 4.69, 19.12], [2.218, 0.831, 19.461], [9.148, 2.563, 23.171], [9.237, 8.83, 19.247], [9.176, 3.638, 19.391], [0.415, 8.692, 17.282], [4.754, 2.576, 10.345], [3.815, 1.296, 14.343], [3.975, 6.183, 17.721], [5.942, 1.087, 15.703], [5.256, 3.507, 16.11], [2.013, 6.183, 12.818], [0.395, 9.249, 15.471], [9.06, 2.153, 15.913], [5.417, 2.77, 14.104], [-0.029, 3.262, 15.392], [1.65, 10.156, 12.642], [2.557, 6.663, 15.643], [3.852, -0.032, 15.56], [9.638, 6.172, 14.054], [1.865, 1.567, 13.453], [3.955, 8.777, 17.323], [7.755, 0.637, 15.263], [7.522, 1.986, 13.797], [2.051, 10.106, 15.423], [6.056, 7.355, 13.398], [4.174, 4.994, 16.062]]}, "run_times": ["melt and quench of 2 cells with the learned potential PET-MAD, 64 runs (167 atoms): 2,597 to 5,814 s each on 4 vCPUs (AMD EPYC, Intel Xeon).", "r²SCAN relaxation in VASP, 128 runs (167 atoms): 1,083 to 16,173 s each on 16 vCPUs (AMD EPYC, Intel Xeon).", "HSE06 single point in VASP, 4 runs (167 atoms): 1,856 to 2,210 s each on 16 vCPUs (AMD EPYC, Intel Xeon)."]}